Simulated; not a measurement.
{"formula": "Cu2ZnSnS4", "space_group": "I-4", "property": "relaxed structure and ground state", "method": {"name": "PBE", "program": "VASP 6.6.1", "in_general": "The crystal is relaxed with density functional theory in VASP, a plane-wave PAW code, using PBE, a GGA functional, with spin. DFT starts from a learned potential's guess (PET-MAD or PET-OMat) where that lies near the starting structure, and from the starting structure too where the guess goes far. A few collinear magnetic orders are tried wherever a moment survives, and the relaxation keeps the starting symmetry unless such an order lowers it. All this is at 0 K, for perfectly ordered crystals, without zero-point energy, spin–orbit coupling, a Hubbard U or long-range dispersion forces. VASP gives the energies, forces and stresses, and our own optimiser moves the atoms and the cell, with the stress corrected for the finite cutoff."}, "structure": {"cell": {"a": 5.471, "c": 10.938}, "sites": [["Cu", "2a", 0, 0, 0], ["Cu", "2c", 0, 0.5, 0.25], ["Zn", "2b", 0, 0, 0.5], ["Sn", "2d", 0, 0.5, 0.75], ["S", "8g", 0.2418, 0.2659, 0.3793]], "relaxed_in": "PBE", "starting_structure": "a measured one from the Crystallography Open Database", "before_relaxation": {"space_group": "I-4", "cell": {"a": 5.434, "c": 10.85}, "sites": [["Cu", "2a", 0, 0, 0], ["Cu", "2c", 0, 0.5, 0.25], ["Zn", "2b", 0, 0, 0.5], ["Sn", "2d", 0, 0.5, 0.75], ["S", "8g", 0.2434, 0.2562, 0.3782]]}}, "values": {"volume_Å3_per_atom": 20.46, "density_g_per_cm3": 4.46, "formation_energy_eV_per_atom": -0.462, "band_gap_eV": 0.06, "least_direct_gap_eV": 0.06, "magnetic_order": "none"}, "measured": ["Measured at 293 K: a = 5.434 Å and c = 10.850 Å (Choubrac et al., Inorganic Chemistry, 2012; COD 4328658). The relaxed volume is 2.2% larger. In the measured cell, the relaxed fractional coordinates put every atom within 0.06 Å of its measured place."], "notes_on_the_results": {"notes": ["Relaxed Cu₂ZnSnS₄: space group I-4, 8 atoms in the primitive cell, 20.46 Å³ per atom, 4.46 g/cm³", "Neighbours: Cu1 has 4 S at 2.32 Å [CuS₄ tetrahedron]. Cu2 has 4 S at 2.32 Å [CuS₄ tetrahedron, angles 105 to 112°]. Zn has 4 S at 2.37 Å [ZnS₄ tetrahedron]. Sn has 4 S at 2.47 Å [SnS₄ tetrahedron]. S has 2 Cu at 2.32 Å, 1 Zn at 2.37 Å and 1 Sn at 2.47 Å. The shortest Cu–Cu distance is 3.87 Å, Cu–Zn 3.87 Å, Cu–Sn 3.87 Å and Zn–Sn 3.87 Å.", "Formation energy: −0.462 eV per atom, from fcc Cu (space group Fm-3m), hcp Zn (space group P6_3/mmc), grey Sn (space group Fd-3m) and orthorhombic S₈ (space group Fddd).", "Magnetism: no moments. No lower state came from starting with parallel spins.", "Band gap (PBE): 0.06 eV, direct, at Γ."]}, "run_times": {"this_calculation": ["VASP, PBE single point, 4 runs (8 atoms): from 21 s (128 k-points, light settings) to 52 s (300 k-points) on 16 vCPUs, summing to 2.2 min.", "The learned potential PET-OMat, finite-difference Hessian to precondition DFT's relaxation, 2 runs (8 atoms): 9 to 10 s each on 4 vCPUs (Intel Xeon).", "VASP, PBE relaxation, 2 runs (8 atoms): 28 s (128 k-points, 1 step) and 53 s (75 k-points, 3 steps) on 16 vCPUs (AMD EPYC).", "VASP, PBE single point with band energies (8 atoms, 245 k-points, bands at 132 k-points): 72 s on 16 vCPUs (Intel Xeon).", "Together these used 78 vCPU-minutes."]}}